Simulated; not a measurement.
{"formula": "Sc5Co2Pt", "space_group": "I4/mcm", "property": "Bader charges", "method": {"name": "r²SCAN, with Bader's analysis of the density", "program": "our DFT code", "known_error": "In our tests on over 100 crystals, our DFT code's and VASP's mean charges of an element differed by 0.01 e in the median, and by about 0.3 e at most, in perchlorates, where our DFT code's match a calculation with all the electrons."}, "notes": ["Sites are numbered by element in the order of the structure's list, and are given only where an element's atoms differ by 0.05 e or more.", "A Bader charge is not an oxidation state: in a salt it's usually smaller, and in an alloy it also counts how the atoms share the space.", "Our own script averages the atoms' charges, and gives any maximum of the density on a bond between two like atoms of a non-metal or metalloid to those atoms.", "Electrons between the atoms, as in an electride, count as an atom's unless the density has a maximum there.", "The values leave out spin–orbit coupling.", "The remaining notes are on the crystal's structure and ground state.", "r²SCAN puts the magnetic metals Cr, Fe and Co too low in energy beside many of their compounds, so one that has been made can seem unstable, most of all where that element is among its competing phases."], "caution": "The crystal's structure or ground state is in some doubt; see the notes after the results.", "values": {"mean_charges_e": {"Sc": 1.42, "Co": -1.96, "Pt": -3.16}, "charges_of_unlike_sites_e": {"Sc1": 1.33, "Sc2": 1.44}, "mean_basin_volumes_Å3": {"Sc": 12.5, "Co": 23.8, "Pt": 39.1}}, "structure": {"cell": {"a": 6.643, "c": 13.511}, "sites": [["Sc", "4c", 0, 0, 0], ["Sc", "16l", 0.1782, 0.6782, 0.1418], ["Co", "8h", 0.3844, 0.8844, 0], ["Pt", "4a", 0, 0, 0.25]], "relaxed_in": "r²SCAN", "starting_structure": "a calculated one from the Alexandria database"}, "ground_state": {"method": "r²SCAN", "program": "our DFT code", "energy_above_hull_meV_per_atom": 48, "magnetic_order": "ferrimagnetic", "kind_of_order_is_decided_in_this_method": false}, "notes_on_the_results": {"notes": ["The remaining notes are on the crystal's structure and ground state.", "The magnetic order is undecided, since the lowest states are too close to rank with confidence. DFT often gives a metal weak moments that the real one lacks, so this one's may not be real."]}, "run_times": {"this_property": ["Our DFT code, r²SCAN single point with Bader charges (16 atoms, 288 k-points, spin-polarised): 73 s on 16 vCPUs (AMD EPYC)."]}}